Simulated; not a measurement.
{"formula": "MgTa2Ru3", "space_group": "P4/mmm", "property": "Bader charges", "method": {"name": "r²SCAN, with Bader's analysis of the density", "program": "our DFT code", "known_error": "In our tests on over 100 crystals, our DFT code's and VASP's mean charges of an element differed by 0.01 e in the median, and by about 0.3 e at most, in perchlorates, where our DFT code's match a calculation with all the electrons."}, "notes": ["Sites are numbered by element in the order of the structure's list, and are given only where an element's atoms differ by 0.05 e or more.", "A Bader charge is not an oxidation state: in a salt it's usually smaller, and in an alloy it also counts how the atoms share the space.", "Our own script averages the atoms' charges, and gives any maximum of the density on a bond between two like atoms of a non-metal or metalloid to those atoms.", "Electrons between the atoms, as in an electride, count as an atom's unless the density has a maximum there.", "The values leave out spin–orbit coupling."], "structure": {"cell": {"a": 3.15, "c": 9.433}, "sites": [["Mg", "1a", 0, 0, 0], ["Ta", "2g", 0, 0, 0.3254], ["Ru", "1d", 0.5, 0.5, 0.5], ["Ru", "2h", 0.5, 0.5, 0.1794]], "relaxed_in": "r²SCAN", "starting_structure": "a calculated one from the Alexandria database"}, "values": {"mean_charges_e": {"Mg": 1.58, "Ta": 1.33, "Ru": -1.41}, "charges_of_unlike_sites_e": {"Ru1": -1.15, "Ru2": -1.54}, "mean_basin_volumes_Å3": {"Mg": 5.3, "Ta": 13.0, "Ru": 20.8}}, "ground_state": {"method": "r²SCAN", "program": "our DFT code", "energy_above_hull_meV_per_atom": 0, "magnetic_order": "none"}, "run_times": {"this_property": ["Our DFT code, r²SCAN single point with Bader charges (6 atoms, 968 k-points): 16 s on 4 vCPUs (AMD EPYC)."]}}